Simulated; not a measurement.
{"formula": "KPaVO4", "space_group": "Imma", "property": "Bader charges", "method": {"name": "r²SCAN+U (U = 1 eV on V), with Bader's analysis of the density", "program": "our DFT code", "known_error": "In our tests on over 100 crystals, our DFT code's and VASP's mean charges of an element differed by 0.01 e in the median, and by about 0.3 e at most, in perchlorates, where our DFT code's match a calculation with all the electrons."}, "notes": ["A Bader charge is not an oxidation state: in a salt it's usually smaller, and in an alloy it also counts how the atoms share the space.", "Our own script averages the atoms' charges, and gives any maximum of the density on a bond between two like atoms of a non-metal or metalloid to those atoms.", "The values leave out spin–orbit coupling.", "The remaining notes are on the crystal's structure and ground state.", "Few compounds of Pa have been made, so a missing competing phase is likelier than usual.", "In our tests on oxides, the gap in r²SCAN with a U missed measured ones by 0.5 eV on average, and was about as often too wide as too narrow.", "With spin–orbit coupling a gap in r²SCAN+U is usually too narrow, so it needn't be nearer the real one than the gap without.", "r²SCAN+U can choose the wrong magnetic order, or give one to a crystal that really has none."], "structure": {"cell": {"a": 6.942, "b": 7.257, "c": 8.787}, "sites": [["K", "4e", 0, 0.25, 0.6273], ["Pa", "4a", 0, 0, 0], ["V", "4c", 0.25, 0.25, 0.25], ["O", "8h", 0, 0.0587, 0.234], ["O", "8i", 0.1911, 0.25, 0.005]], "relaxed_in": "r²SCAN+U (U = 1 eV on V)", "starting_structure": "a calculated one from the Alexandria database"}, "values": {"mean_charges_e": {"K": 0.83, "Pa": 2.84, "V": 1.54, "O": -1.3}, "mean_basin_volumes_Å3": {"K": 19.5, "Pa": 17.0, "V": 11.6, "O": 15.6}}, "ground_state": {"method": "r²SCAN+U", "program": "our DFT code", "energy_above_hull_meV_per_atom": 157, "magnetic_order": "antiferromagnetic"}, "run_times": {"this_property": ["Our DFT code, r²SCAN+U single point with Bader charges (14 atoms, 192 k-points, spin-polarised): 62 s on 16 vCPUs (Intel Xeon)."]}}